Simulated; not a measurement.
{"formula": "AsTe", "space_group": "P-3m1", "property": "electric field gradients and quadrupole couplings", "method": {"name": "r²SCAN+rVV10", "program": "dft", "known_error": "In our tests on 74 crystals, 83 quadrupole couplings of various elements lay typically 10% from the measured ones, and within 25% four times in five, though small ones can be far off."}, "notes": ["The gradients are for atoms at rest. Vzz is the tensor's principal value of largest size. A coupling is the size of eQVzz/h, for the isotope's tabulated quadrupole moment Q (Stone, IAEA, INDC(NDS)-0833, 2021). A site's number counts its element's sites in the structure's order.", "Spin–orbit coupling is left out, which can move the gradients at and beside Te. In our tests it moved some heavy elements' by next to nothing, and Bi's in Bi₂Se₃ by over half."], "caution": "Some of these results are doubtful; see the notes after them.", "values": {"sites": {"As1": {"Vzz_1e21_V_per_m2": 2.0, "asymmetry": 0.0, "Vzz_axis": "along c", "isotope": "75As", "quadrupole_coupling_size_MHz": 15.0, "highest_NQR_line_MHz": 7.5}, "As2": {"Vzz_1e21_V_per_m2": 2.64, "asymmetry": 0.0, "Vzz_axis": "along c", "isotope": "75As", "quadrupole_coupling_size_MHz": 19.9, "highest_NQR_line_MHz": 9.94}, "As3": {"Vzz_1e21_V_per_m2": -5.98, "asymmetry": 0.0, "Vzz_axis": "along c", "isotope": "75As", "quadrupole_coupling_size_MHz": 45.0, "highest_NQR_line_MHz": 22.5}, "Te1": {"Vzz_1e21_V_per_m2": -1.48, "asymmetry": 0.0}, "Te2": {"Vzz_1e21_V_per_m2": -5.91, "asymmetry": 0.0}, "Te3": {"Vzz_1e21_V_per_m2": 11.0, "asymmetry": 0.0}}}, "structure": {"cell": {"a": 4.015, "c": 22.976}, "sites": [["As", "2c", 0, 0, 0.1373], ["As", "2d", "1/3", "2/3", 0.2993], ["As", "2d", "1/3", "2/3", 0.5265], ["Te", "2c", 0, 0, 0.369], ["Te", "2d", "1/3", "2/3", 0.0675], ["Te", "2d", "1/3", "2/3", 0.7819]], "relaxed_in": "r²SCAN+rVV10", "starting_structure": "a calculated one from the Alexandria database"}, "ground_state": {"method": "r²SCAN+rVV10", "program": "dft", "energy_above_hull_meV_per_atom": 37, "magnetic_order": "none"}, "notes_on_the_results": {"notes": ["By Löwdin's projections, As1's p orbital along the axis of Vzz holds 0.99 electrons, and the two across it 1.02 each on average; As2's p orbital along the axis of Vzz holds 1.00 electrons, and the two across it 1.03 each on average; As3's p orbital along the axis of Vzz holds 1.15 electrons, and the two across it 1.02 each on average. These counts move charge from anions to cations, so they compare only between sites with like neighbours, and to about 0.03 electron. In our tests an imbalance of under 0.2 electron followed the gradient poorly.", "At Te1, Te2 and Te3, a coarser mesh of k-points may change the gradient by up to a quarter, or by 0.04 × 10²¹ V/m² where it is small."]}, "run_times": {"this_property": ["r²SCAN+rVV10 single point with electric field gradients, 2 runs (12 atoms): 14 s (288 k-points) and 19 s (729 k-points) on 16 vCPUs (AMD EPYC).", "r²SCAN+rVV10 single point (12 atoms, 288 k-points): 17 s on 16 vCPUs (AMD EPYC).", "Together these used 13 vCPU-minutes."]}}